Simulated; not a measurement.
{"fragment": "TaCl5", "formula": "TaCl5", "face": "TaSi₂(10-12)", "about": "Part of a network of reactions for the thermal atomic layer deposition of TaSi2 on itself. The slab was cut from the crystal at rev-vdW-DF2's lattice (a = 4.800, c = 6.586 Å), and is 7.6 Å thick, with its lowest 52% of atoms held and Si outermost. In rev-vdW-DF2 it had the lowest surface energy of 24 endings of 6 low-index faces that aren't polar, each in its smallest cell, at chemical potentials midway between those of the film's equilibria with its two neighbouring solids. In rev-vdW-DF2's tests of this slab with Cl, CO and an adatom, a finer k-mesh than the energies' moved an energy of adsorption by up to 0.009 eV (0.6%), a wider cell (where the site was the same) by 0.01 eV (0.7%), and more held layers by 0.06 eV (3.8%), where the percentages are of those energies' mean size.", "method": "Plane-wave PAW DFT. rev-vdW-DF2 made the structures and vibrations, from starts that learned potentials proposed, and r²SCAN+rVV10, optB88-vdW and RPBE are single points on those structures. optB88-vdW is close kin to rev-vdW-DF2, so their agreement shows little, and RPBE has no dispersion, so it binds large fragments too weakly. A star marks what is adsorbed. Each fragment is alone in its cell on a clean face, where a film that grows is crowded and rough. Energies are electronic, with no zero-point energy unless they say so. The slab is Ta27Si60, with its lowest 45 atoms held, in a cell of 1.53 nm² by 25 Å, with a dipole correction. Its k-mesh is 2×2 shifted for structures and 3×3 shifted for energies, which are extrapolated from a Gaussian smearing of 0.2 eV. Each energy had a search for lower electronic states. rev-vdW-DF2's also tested for a magnet, and the other methods have spin only where it found one. Free molecules and solids were relaxed in rev-vdW-DF2 too, in cells and meshes of their own, and each method has one cutoff for them and the slab. Atoms count as bonded within 1.22 times the sum of their covalent radii plus 0.1 Å, and hollows of different stacking aren't told apart. Wavenumbers are with the slab held still, so by the reduced mass the stretch of a bond to one of its atoms is too low, by up to about half where that atom is much the lighter.", "search": "The learned potential PET-MAD relaxed 112 starts, which were made by bringing the free molecule down onto the face, and as that could put its centre on the slab, 72 more that were docked. It then tried 96 changes to the lowest. Another learned potential relaxed 144 more starts. DFT relaxed 4 of the proposed structures.", "known_errors": ["Against 9 binding energies of H, O and small molecules on Ru, Rh and Ir, derived from measurements, the mean absolute error was 0.33 eV (29% of the mean size) in rev-vdW-DF2, 0.49 (43%) in r²SCAN+rVV10, 0.33 (29%) in optB88-vdW and 0.29 (25%) in RPBE. In rev-vdW-DF2, all of them were too strong. RPBE's error is mostly that of NH₃ and two alkanes, which it binds too weakly or not at all. In rev-vdW-DF2, 7 differences between them of over 0.2 eV (0.61 on average) were 25% off, and 100% had the right sign. So rev-vdW-DF2 missed our pass mark (0.2 eV and 25%, with differences under 50% off and 85% right in sign). Trends between faces are barely tested. No measured case had a halogen, a precursor or a large ligand, or was on Mo or a compound.", "In all 26 whole reactions that were checked against tabulated enthalpies (of metal halides, carbonyls and RuO₄), all four methods put the way from the gaseous precursor to the film too far uphill, by a mean 1.6 to 1.9 eV a molecule (47% to 57% of the mean size). Their spread doesn't show this error, and how it's shared among the steps is unknown.", "A random 75 early fragments were searched again, about three times as hard and from another seed. In rev-vdW-DF2 that found a state over 0.1 eV lower (3% of a mean formation energy) in 6 of them, by at most 0.8 eV. The larger ones among them had had about 50 to 65 starts on PET-MAD, where later ones have 112."], "first_starts_that_became_something_else_on_PET-MAD": {"TaCl4* + Cl*": 4, "TaCl3* + 2 Cl*": 4}, "adsorption_energy_eV": {"reaction": "TaCl5(g) → TaCl5*", "rev-vdW-DF2": -1.81, "r²SCAN+rVV10": -1.86, "optB88-vdW": -1.66, "RPBE": -0.06, "range": "1.80 eV, 134% of their mean size (0.20 eV without RPBE)", "signs": "agree"}, "formation_energy_eV": {"reaction": "Ta(solid) + 5 HCl(g) → TaCl5* + 2.5 H2(g)", "rev-vdW-DF2": -5.77, "r²SCAN+rVV10": -6.02, "optB88-vdW": -5.97, "RPBE": -3.8, "range": "2.22 eV, 41% of their mean size (0.25 eV without RPBE)", "signs": "agree"}, "desorption": {"about": "Whole, by detailed balance with an ideal gas, assuming that every collision sticks with no barrier, on 15 sites a nm². It may react sooner. The adsorbate's atoms vibrate harmonically on a rigid slab, with imaginary modes and those under 50 cm⁻¹ raised to that, which understates the entropy of what is loosely bound.", "°C": [200, 300, 400], "rev-vdW-DF2_zero_point_change_on_adsorbing_eV": 0.03, "free_energy_of_adsorption_at_10_Pa_eV": {"rev-vdW-DF2": [-0.35, -0.06, 0.23], "r²SCAN+rVV10": [-0.39, -0.1, 0.19], "optB88-vdW": [-0.19, 0.1, 0.39]}, "log10_rate_constant_per_s": {"rev-vdW-DF2": [-0.1, 3.1, 5.3], "r²SCAN+rVV10": [-0.6, 2.7, 4.9], "optB88-vdW": [1.6, 4.4, 6.4], "range": [2.2, 1.7, 1.5]}, "unbound_at_this_structure_or_too_weakly_bound_for_a_rate_in": ["RPBE"]}, "in_rev-vdW-DF2": {"bonded": "Ta to 5 Si and 2 Ta; Cl to 1 Si (×2); Cl to 1 Ta (×2)", "bonds_to_the_slab_Å": {"Ta1–Si(s)": [2.55, 2.83, 3.17, 3.23, 3.28], "Ta1–Ta(s)": [3.33, 3.34], "Cl2–Si(s)": [2.21], "Cl4–Ta(s)": [2.5], "Cl5–Ta(s)": [2.51], "Cl6–Si(s)": [2.21]}, "own_bonds_Å": {"Ta1–Cl2": 2.74, "Ta1–Cl3": 2.38, "Ta1–Cl4": 2.53, "Ta1–Cl5": 2.55, "Ta1–Cl6": 2.72}, "bader_charge_e": -1.41, "bader_charges_e": {"Ta1": 1.62, "Cl2": -0.68, "Cl3": -0.54, "Cl4": -0.57, "Cl5": -0.58, "Cl6": -0.67}, "work_function_eV": {"clean": 4.94, "with_it": 5.43}, "d_band_centre_of_the_bonded_atoms_when_clean_eV": 0.62, "largest_move_of_a_slab_atom_Å": 0.44, "wavenumbers_cm-1": "61 65 100 102 111 122 128 134 146 176 181 223 237 262 267 274 274 316", "poses_and_their_eV_above_it_on_the_structures_mesh": [["Ta to 5 Si and 2 Ta; Cl to 1 Si (×2); Cl to 1 Ta (×2)", 0.0], ["Ta to 2 Si and 3 Ta; Cl to 1 Si; Cl to 1 Ta (×3)", 0.45], ["Ta to 1 Si and 1 Ta; Cl to 1 Ta (×2)", 0.68], ["Ta to 1 Si; Cl to 1 Ta (×2)", 0.73]], "structure_Å": "Ta1 0.00 0.00 1.35; Cl2 0.12 -2.65 2.05; Cl3 -0.10 0.09 3.73; Cl4 -2.37 -0.79 1.78; Cl5 0.53 2.46 1.77; Cl6 2.62 0.14 2.07; Si(s) 0.02 -0.07 -1.47; Ta(s) 0.85 2.48 -0.72; Ta(s) -2.40 -1.09 -0.69; Si(s) 1.84 -1.62 -0.67; Si(s) 2.79 0.90 0.01; Si(s) -0.64 -2.92 0.00; Si(s) -1.67 1.41 0.03"}, "run_times": ["a search for a fragment's poses with the learned potential PET-MAD (93 atoms): 1,652 s on 16 vCPUs (AMD EPYC).", "relaxations with a learned potential, and not DFT (93 atoms): 18 s on one shared H100.", "rev-vdW-DF2 relaxation of a slab, 5 runs (87 to 93 atoms): 36 to 276 s each on 16 vCPUs (AMD EPYC).", "rev-vdW-DF2 single point on a slab, with a search for lower electronic states, 3 runs (87 to 93 atoms): 24 to 459 s each on 16 vCPUs (AMD EPYC).", "r²SCAN+rVV10 single point on a slab, with a search for lower electronic states, 2 runs (87 to 93 atoms): 135 to 267 s each on 16 vCPUs (AMD EPYC).", "optB88-vdW single point on a slab, with a search for lower electronic states, 2 runs (87 to 93 atoms): 43 to 101 s each on 16 vCPUs (AMD EPYC).", "RPBE single point on a slab, with a search for lower electronic states, 2 runs (87 to 93 atoms): 48 to 92 s each on 16 vCPUs (AMD EPYC).", "rev-vdW-DF2 force constants of an adsorbate by finite differences in the DFT code (93 atoms): 1,101 s on 16 vCPUs (AMD EPYC)."]}